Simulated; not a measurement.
{"formula": "PbSn2Br6", "space_group": "R-3m", "property": "Bader charges", "method": {"name": "r²SCAN+rVV10, with Bader's analysis of the density", "program": "our DFT code", "known_error": "In our tests on over 100 crystals, our DFT code's and VASP's mean charges of an element differed by 0.01 e in the median, and by about 0.3 e at most, in perchlorates, where our DFT code's match a calculation with all the electrons."}, "notes": ["A Bader charge is not an oxidation state: in a salt it's usually smaller, and in an alloy it also counts how the atoms share the space.", "Our own script averages the atoms' charges, and gives any maximum of the density on a bond between two like atoms of a non-metal or metalloid to those atoms.", "The values leave out spin–orbit coupling.", "The remaining notes are on the crystal's structure and ground state.", "Without spin–orbit coupling, the gap in r²SCAN+rVV10 of a halide of Tl or Pb is typically about 10% too narrow.", "With spin–orbit coupling a gap in r²SCAN+rVV10 is usually too narrow, so it needn't be nearer the real one than the gap without."], "structure": {"cell": {"a": 4.338, "c": 56.693}, "sites": [["Pb", "3a", 0, 0, 0], ["Sn", "6c", 0, 0, 0.4448], ["Br", "6c", 0, 0, 0.0824], ["Br", "6c", 0, 0, 0.1928], ["Br", "6c", 0, 0, 0.3032]], "relaxed_in": "r²SCAN+rVV10", "starting_structure": "a calculated one from the Open Quantum Materials Database"}, "values": {"mean_charges_e": {"Pb": 1.18, "Sn": 1.19, "Br": -0.59}, "mean_basin_volumes_Å3": {"Pb": 25.0, "Sn": 23.9, "Br": 38.8}}, "ground_state": {"method": "r²SCAN+rVV10", "program": "our DFT code", "energy_above_hull_meV_per_atom": 49, "magnetic_order": "none"}, "run_times": {"this_property": ["Our DFT code, r²SCAN+rVV10 single point with Bader charges (9 atoms, 169 k-points): 31 s on 4 vCPUs (Intel Xeon)."]}}